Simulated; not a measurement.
{"formula": "Pb2Nb2O3(SeO3)4", "space_group": "C2/c", "property": "relaxed structure and ground state", "method": {"name": "AM05", "program": "VASP 6.6.1", "in_general": "The crystal is relaxed with density functional theory in VASP, a plane-wave PAW code, using AM05, a GGA functional, with spin. DFT starts from a learned potential's guess (PET-MAD or PET-OMat) where that lies near the starting structure, and from the starting structure too where the guess goes far. A few collinear magnetic orders are tried wherever a moment survives, and the relaxation keeps the starting symmetry unless such an order lowers it. All this is at 0 K, for perfectly ordered crystals, without zero-point energy, spin–orbit coupling, a Hubbard U or long-range dispersion forces. VASP gives the energies, forces and stresses, and our own optimiser moves the atoms and the cell, with the stress corrected for the finite cutoff.", "caveats": ["Spin–orbit coupling, which is left out, may narrow this gap. In our tests on 186 insulators with lead, pooled over methods from PBE and r²SCAN to hybrids and G₀W₀, it took 0.3 eV off the gap in the median, and up to 1.4."]}, "values": {"volume_Å3_per_atom": 16.01, "density_g_per_cm3": 5.21, "band_gap_eV": 2.8, "least_direct_gap_eV": 2.83, "magnetic_order": "none"}, "structure": {"cell": {"a": 26.768, "b": 7.138, "c": 7.73, "beta": 94.23}, "sites": [["Pb", "8f", 0.2048, 0.1084, 0.3133], ["Nb", "8f", 0.0709, 0.4928, 0.239], ["Se", "8f", 0.0806, 0.081, 0.5151], ["Se", "8f", 0.1885, 0.3928, 0.9382], ["O", "4e", 0, 0.4968, 0.25], ["O", "8f", 0.0745, 0.2319, 0.6912], ["O", "8f", 0.0757, 0.2283, 0.336], ["O", "8f", 0.0752, 0.4295, 0.0155], ["O", "8f", 0.1418, 0.0287, 0.5317], ["O", "8f", 0.1483, 0.4966, 0.2846], ["O", "8f", 0.2175, 0.2352, 0.815], ["O", "8f", 0.2337, 0.4351, 0.4492]], "relaxed_in": "AM05", "starting_structure": "a measured one from the Crystallography Open Database", "before_relaxation": {"space_group": "C2/c", "cell": {"a": 26.493, "b": 7.001, "c": 7.686, "beta": 94.5}, "sites": [["Pb", "8f", 0.2024, 0.1119, 0.3125], ["Nb", "8f", 0.071, 0.4913, 0.2371], ["Se", "8f", 0.0787, 0.0733, 0.5139], ["Se", "8f", 0.1888, 0.391, 0.938], ["O", "4e", 0, 0.4969, 0.25], ["O", "8f", 0.074, 0.2281, 0.6875], ["O", "8f", 0.0751, 0.2215, 0.3364], ["O", "8f", 0.0747, 0.4265, 0.0152], ["O", "8f", 0.1396, 0.0171, 0.532], ["O", "8f", 0.1481, 0.4935, 0.2856], ["O", "8f", 0.2171, 0.2339, 0.8131], ["O", "8f", 0.2345, 0.4374, 0.4517]]}}, "measured": ["Measured at an unlisted temperature: a = 26.493 Å, b = 7.001 Å, c = 7.686 Å and β = 94.50° (Li et al., Inorganic Chemistry, 2010; COD 4315915). The relaxed volume is 3.6% larger. In the measured cell, the relaxed fractional coordinates put every atom within 0.10 Å of its measured place."], "notes_on_the_results": {"notes": ["Relaxed Pb₂Nb₂O₃(SeO₃)₄: space group C2/c, 46 atoms in the primitive cell, 16.01 Å³ per atom, 5.21 g/cm³", "Neighbours: Pb has 7 O at 2.39 to 2.98 Å [1 more O at 3.16 Å]. Nb has 6 O at 1.80 to 2.20 Å [NbO₆ octahedron, uneven bonds, angles 81 to 100°]. Se1 and Se2 have 3 O at 1.68 to 1.75 Å [SeO₃ trigonal pyramid]. O1 has 2 Nb at 1.91 Å (178° apart). O2, O3 and O6 have 1 Se at 1.73 to 1.75 Å and 1 Nb at 2.00 to 2.08 Å (Se–O–Nb 133 to 149°). O4 has 2 Nb at 1.80 and 2.20 Å (150° apart). O5 and O7 have 1 Se at 1.68 to 1.70 Å and 2 Pb at 2.48 to 2.83 Å. O8 has 1 Se at 1.72 Å and 3 Pb (1 at 2.39, 1 at 2.65 and 1 at 2.98 Å). The shortest Nb–Nb distance is 3.81 Å.", "Elemental O couldn't be calculated in AM05, so there is no formation energy.", "Magnetism: no moments survive from a start with parallel spins.", "Band gap (AM05): 2.80 eV, indirect, from a point near k = (0.53, 0.42, −0.15) to a point near k = (0, 0.27, 0). At their nearest, the two edges' k-points lie 0.21 Å⁻¹ apart. The least direct gap is 2.83 eV, at a point near k = (0.17, 0.33, −0.06). Spin–orbit coupling, which is left out, may narrow this gap. In our tests on 186 insulators with lead, pooled over methods from PBE and r²SCAN to hybrids and G₀W₀, it took 0.3 eV off the gap in the median, and up to 1.4. Here k is in the reciprocal axes of the conventional cell."]}, "run_times": {"this_calculation": ["The learned potential PET-MAD, first guess at the structure, which DFT may not use (46 atoms): 17 s on 4 vCPUs (AMD EPYC).", "VASP, AM05 single point, 2 runs (46 atoms): 7.9 min (36 k-points) and 32 min (9 k-points, spin-polarised, light settings) on 32 vCPUs (Intel Xeon).", "The learned potential PET-OMat, finite-difference Hessian to precondition DFT's relaxation (46 atoms): 16 s on 4 vCPUs (AMD EPYC).", "VASP, AM05 relaxation (46 atoms, 9 k-points, 5 steps): 42 min on 32 vCPUs (Intel Xeon).", "VASP, AM05 single point with band energies (46 atoms, 15 k-points, bands at 90 k-points): 25 min on 32 vCPUs (Intel Xeon).", "Together these used 57 vCPU-hours."]}}